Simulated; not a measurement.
{"formula": "Ba2Cu3P4", "space_group": "Ibam", "property": "surface energy and work function", "of": {"face": "(0 2 1)", "termination": "CuP, with Ba at 0.15 Å beneath it as cut"}, "method": {"name": "r²SCAN on a slab", "program": "dft"}, "notes": ["The slab is bare and stoichiometric. A learned potential (PET-OMat) chose its cut and starting positions, from which r²SCAN relaxed it."], "caution": "Some of these results are doubtful; see the notes after them.", "structure": {"cell": {"a": 9.341, "b": 12.358, "c": 6.193}, "sites": [["Ba", "8j", 0.202, 0.3911, 0], ["Cu", "4a", 0, 0, 0.25], ["Cu", "8g", 0, 0.2187, 0.25], ["P", "8j", 0.1324, 0.1215, 0], ["P", "8j", 0.1329, 0.6613, 0]], "relaxed_in": "r²SCAN", "starting_structure": "a calculated one from the Materials Project", "slab": {"atoms": 90, "thickness_A": 10.9, "surface_cell": {"a": 9.34, "b": 17.5, "gamma": 90.0}}}, "values": {"surface_energy_J_per_m2": null, "work_function_eV": null}, "ground_state": {"method": "r²SCAN", "program": "dft", "energy_above_hull_meV_per_atom": 0, "magnetic_order": "none"}, "notes_on_the_results": {"notes": ["More than 3.5 Å below the face, neighbouring atoms move 0.5 Å against each other as the slab relaxes, so it may no longer be a piece of this crystal. So its figures are unreliable, and none is given as a value.", "The cut breaks 19.6 Ba–P (3.23 to 3.46 Å), 7.3 Cu–P (2.32 to 2.49 Å) and 3.7 Cu–Cu (2.70 to 3.10 Å) bonds per nm², for the two new faces together."], "on_the_method": {"known_error": "None applies, since it gives no value."}}, "run_times": {"this_property": ["The learned potential PET-OMat, first guess at the structure, which DFT may not use (18 atoms): 7 s on 4 vCPUs (AMD EPYC).", "The learned potential PET-OMat, screening and relaxations of candidate slabs, 3 runs (at most 112 atoms): from 86 s (1 face) to 6.4 min (13 faces) on 16 vCPUs (AMD EPYC), summing to 9.6 min.", "r²SCAN relaxation in a fixed cell, 5 runs (cell with vacuum): from 35 s (36 atoms, 24 k-points, 4 steps) to 3.1 min (90 atoms, 12 k-points, 9 steps) on 16 vCPUs (AMD EPYC), summing to 6.9 min.", "r²SCAN single point, 9 runs: from 26 s (18 atoms, 9×9×9 k-mesh) to 2.9 min (90 atoms, 24 k-points, cell with vacuum) on 16 vCPUs (AMD EPYC), summing to 11 min.", "Together these used 7.4 vCPU-hours.", "These runs were for 5 cuts of its faces together."]}}